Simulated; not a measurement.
{"formula": "Ag2HgGeTe3Se", "space_group": "Cm", "property": "spin–orbit splittings at the band edges", "method": {"name": "r²SCAN with spin–orbit coupling", "program": "dft", "known_error": "In our tests on 11 semiconductors with no atom heavier than tellurium, r²SCAN's split-off energies were typically 5% under the measured ones (in Carrier and Wei, arXiv:cond-mat/0403409), while its gaps are usually too narrow, and its spin splittings have had only one test against measurement (Sakano et al., arXiv:1205.3005)."}, "notes": ["The bands, and so the gap, were made self-consistent with spin–orbit coupling, with no atom moved.", "Coordinates of k are in the reciprocal axes of the conventional cell.", "The remaining notes are on the crystal's structure and ground state.", "The ground state's two gaps alone don't show whether spin–orbit coupling has inverted the bands.", "r²SCAN+rVV10 puts Cu's and Ag's filled d levels too high, so such a compound's gap is typically 0.6 to 1.1 eV too narrow, and can close.", "With spin–orbit coupling a gap in r²SCAN+rVV10 is usually too narrow, unless the bands are inverted, so it needn't be nearer the real one than the gap without."], "caution": "Some of these results are doubtful; see the notes after them.", "values": {"r²SCAN_gap_without_the_coupling_eV": 0.18, "r²SCAN_gap_with_the_coupling_eV": 0.08, "valence_top_at": "near k = (0, 0.01, 0)", "conduction_bottom_at": "near k = (1, 0.02, −0.5)", "valence_spin_splitting_meV": 22, "valence_spin_splitting_coefficient_α_eV_Å": 1.4, "conduction_spin_splitting_meV": 21, "conduction_spin_splitting_coefficient_α_eV_Å": 0.7}, "structure": {"cell": {"a": 8.817, "b": 8.832, "c": 7.516, "beta": 125.12}, "sites": [["Ag", "4b", 0, 0.2281, 0], ["Hg", "2a", 0.5677, 0, 0.4985], ["Ge", "2a", 0.0339, 0, 0.4704], ["Te", "2a", 0.669, 0, 0.2062], ["Te", "4b", 0.1263, 0.2314, 0.7312], ["Se", "2a", 0.1574, 0, 0.2621]], "relaxed_in": "r²SCAN+rVV10", "starting_structure": "a calculated one from the Open Quantum Materials Database"}, "ground_state": {"method": "r²SCAN+rVV10", "program": "dft", "energy_above_hull_meV_per_atom": 27, "magnetic_order": "none"}, "notes_on_the_results": {"notes": ["In so narrow a gap the coupling may have inverted the bands, which this calculation doesn't check.", "r²SCAN's gap with the coupling, 0.08 eV, is well under HSE06's with spin–orbit coupling, 0.36, which can make the spin splittings many times too large.", "Without the coupling, neither edge is a threefold level that lies clear of the other bands, so no split-off energy is given.", "Spins at the valence edge: the band's two branches lie 22 meV apart. The edge lies 0.009 Å⁻¹ from Γ, where time reversal makes them meet, and 6.1 meV higher than the band there. Near Γ they part by 2αk, with a linear coefficient α of 1.39 eV Å along [0 1 0], 0.37 roughly along [2 0 3], and next to nothing at right angles to both. The spins keep mostly to one axis, along [1 0 −1]. Their component along it makes up 100% of their squared length, with each direction of k weighted by its splitting squared. But the spin–orbit field that splits the branches keeps less to one axis than the spins do, since they follow it more fully along some axes than along others. The field's share, which is the largest α² over the sum of α² along α's three principal axes, is 93%, and counts as the overall share.", "Spins at the conduction edge: the band's two branches lie 21 meV apart. The edge lies 0.015 Å⁻¹ from the zone-boundary point k = (1, 0, −0.5), where time reversal makes them meet, and 5.4 meV lower than the band there. Near that point they part by 2αk, with a linear coefficient α of 0.70 eV Å along [0 1 0], 0.17 along [2 0 3], and next to nothing at right angles to both. The spins keep mostly to one axis, along [3 0 1]. Their component along it makes up 95% of their squared length, with each direction of k weighted by its splitting squared.", "The remaining notes are on the crystal's structure and ground state.", "The crystal's relaxation moved far from the starting structure."]}, "run_times": {"this_property": ["r²SCAN single point, 2 runs (8 atoms): 7 s (36 k-points) and 22 s (180 k-points) on 4 vCPUs (Intel Xeon).", "r²SCAN single point with band energies (8 atoms, 100 k-points, bands at 146 k-points): 20 s on 16 vCPUs (Intel Xeon).", "r²SCAN single point with band energies, 2 runs (8 atoms, 100 k-points, bands at 5 k-points): 19 s each on 4 vCPUs (Intel Xeon).", "r²SCAN+SOC single point with band energies (8 atoms, 75 k-points, with a search for the band edges): 8.4 min on 16 vCPUs (AMD EPYC).", "Together these used 2.4 vCPU-hours."]}}